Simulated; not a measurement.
{"formula": "TeS2O8", "space_group": "C2/m", "property": "infrared spectrum", "method": {"name": "r²SCAN+rVV10, from the harmonic vibrations at Γ and the Born charges, with the response to a field in r²SCAN", "program": "dft", "known_error": "In our tests of r²SCAN on 200 measured infrared and Raman lines of 41 crystals, half of the frequencies were within 1.6% and nine in ten within 7%, soft ones worst, but no intensity was compared with a measurement."}, "notes": ["By symmetry, the optical modes are 9Ag + 6Bg, seen in Raman spectra alone; and 6Au + 9Bu, seen in infrared spectra alone.", "Only a few kinds of bond are examined in naming a mode's motion, so it may also stretch others.", "The lines are at their harmonic, transverse frequencies, and a negative one is imaginary. Stability away from Γ wasn't calculated. Intensities are areas, averaged over directions and for a mole of the formula as it's written. A relative one has the largest as 100, and is null where symmetry forbids the line. Brackets give the direction of the field that is absorbed. Only the main shares of the kinetic energy are given.", "The values leave out spin–orbit coupling.", "The remaining notes are on the crystal's structure and ground state.", "The gap in r²SCAN+rVV10 is typically 20 to 30% too narrow, by our tests."], "caution": "Some of these results are doubtful; see the notes after them.", "structure": {"cell": {"a": 9.919, "b": 6.118, "c": 4.952, "beta": 103.39}, "sites": [["Te", "2a", 0, 0, 0], ["S", "4i", 0.2023, 0, 0.6743], ["O", "4i", 0.1683, 0, 0.3615], ["O", "4i", 0.349, 0, 0.7748], ["O", "8j", 0.1292, 0.1923, 0.7712]], "relaxed_in": "r²SCAN+rVV10", "starting_structure": "a calculated one from the Alexandria database"}, "values": {"infrared_active_lines": 15, "strongest_line_cm-1": null, "as_calculated_for_the_unstable_structure": {"strongest_line_cm-1": 894, "its_intensity_km_per_mol": 3428, "total_intensity_km_per_mol": 10604, "highest_polar_longitudinal_frequency_cm-1": 1363, "lines": [{"frequency_cm-1": -134, "symmetry": "Au (∥ b)", "relative_intensity": 0, "raman_active": false, "kinetic_energy": "O 76%, Te 22%", "motion": "turns SO₄ groups"}, {"frequency_cm-1": -82, "symmetry": "Bu (⊥ b)", "relative_intensity": 65, "raman_active": false, "kinetic_energy": "O 51%, Te 47%", "motion": "stretches Te–O"}, {"frequency_cm-1": 104, "symmetry": "Bg", "relative_intensity": null, "raman_active": true, "kinetic_energy": "O 91%", "motion": "turns SO₄ groups"}, {"frequency_cm-1": 111, "symmetry": "Au (∥ b)", "relative_intensity": 0, "raman_active": false, "kinetic_energy": "O 81%", "motion": "turns SO₄ groups"}, {"frequency_cm-1": 142, "symmetry": "Ag", "relative_intensity": null, "raman_active": true, "kinetic_energy": "O 87%", "motion": "turns SO₄ groups"}, {"frequency_cm-1": 142, "symmetry": "Bg", "relative_intensity": null, "raman_active": true, "kinetic_energy": "O 77%, S 23%", "motion": "shifts SO₄ groups"}, {"frequency_cm-1": 180, "symmetry": "Bu (⊥ b)", "relative_intensity": 1, "raman_active": false, "kinetic_energy": "O 82%, Te 16%", "motion": "turns SO₄ groups"}, {"frequency_cm-1": 196, "symmetry": "Ag", "relative_intensity": null, "raman_active": true, "kinetic_energy": "O 79%, S 21%", "motion": "shifts SO₄ groups"}, {"frequency_cm-1": 197, "symmetry": "Au (∥ b)", "relative_intensity": 0, "raman_active": false, "kinetic_energy": "O 58%, Te 26%, S 16%"}, {"frequency_cm-1": 245, "symmetry": "Ag", "relative_intensity": null, "raman_active": true, "kinetic_energy": "O 70%, S 30%", "motion": "shifts SO₄ groups"}, {"frequency_cm-1": 254, "symmetry": "Bu (⊥ b)", "relative_intensity": 17, "raman_active": false, "kinetic_energy": "Te 53%, O 39%", "motion": "stretches Te–O"}, {"frequency_cm-1": 290, "symmetry": "Bg", "relative_intensity": null, "raman_active": true, "kinetic_energy": "O 89%", "motion": "turns SO₄ groups"}, {"frequency_cm-1": 365, "symmetry": "Bg", "relative_intensity": null, "raman_active": true, "kinetic_energy": "O 100%", "motion": "bends SO₄ groups"}, {"frequency_cm-1": 378, "symmetry": "Au (∥ b)", "relative_intensity": 0, "raman_active": false, "kinetic_energy": "O 100%", "motion": "bends SO₄ groups"}, {"frequency_cm-1": 453, "symmetry": "Bu (⊥ b)", "relative_intensity": 15, "raman_active": false, "kinetic_energy": "O 98%", "motion": "bends SO₄ groups"}, {"frequency_cm-1": 487, "symmetry": "Ag", "relative_intensity": null, "raman_active": true, "kinetic_energy": "O 96%", "motion": "bends SO₄ groups"}, {"frequency_cm-1": 534, "symmetry": "Bu (⊥ b)", "relative_intensity": 2, "raman_active": false, "kinetic_energy": "O 78%, S 22%", "motion": "bends SO₄ groups"}, {"frequency_cm-1": 553, "symmetry": "Au (∥ b)", "relative_intensity": 5, "raman_active": false, "kinetic_energy": "O 86%", "motion": "bends SO₄ groups"}, {"frequency_cm-1": 561, "symmetry": "Ag", "relative_intensity": null, "raman_active": true, "kinetic_energy": "O 77%, S 23%", "motion": "bends SO₄ groups"}, {"frequency_cm-1": 582, "symmetry": "Bg", "relative_intensity": null, "raman_active": true, "kinetic_energy": "O 86%", "motion": "bends SO₄ groups"}, {"frequency_cm-1": 617, "symmetry": "Bu (⊥ b)", "relative_intensity": 14, "raman_active": false, "kinetic_energy": "O 66%, S 32%", "motion": "bends SO₄ groups"}, {"frequency_cm-1": 652, "symmetry": "Ag", "relative_intensity": null, "raman_active": true, "kinetic_energy": "O 76%, S 24%", "motion": "bends SO₄ groups"}, {"frequency_cm-1": 890, "symmetry": "Au (∥ b)", "relative_intensity": 9, "raman_active": false, "kinetic_energy": "O 59%, S 41%", "motion": "stretches S–O antisymmetrically"}, {"frequency_cm-1": 894, "symmetry": "Bu (⊥ b)", "relative_intensity": 100, "raman_active": false, "kinetic_energy": "O 68%, S 31%", "motion": "stretches S–O"}, {"frequency_cm-1": 925, "symmetry": "Bu (⊥ b)", "relative_intensity": 42, "raman_active": false, "kinetic_energy": "O 80%, S 19%", "motion": "stretches S–O"}, {"frequency_cm-1": 936, "symmetry": "Ag", "relative_intensity": null, "raman_active": true, "kinetic_energy": "O 91%", "motion": "stretches S–O"}, {"frequency_cm-1": 958, "symmetry": "Ag", "relative_intensity": null, "raman_active": true, "kinetic_energy": "O 64%, S 36%", "motion": "stretches S–O antisymmetrically"}, {"frequency_cm-1": 977, "symmetry": "Bg", "relative_intensity": null, "raman_active": true, "kinetic_energy": "O 58%, S 42%", "motion": "stretches S–O antisymmetrically"}, {"frequency_cm-1": 1304, "symmetry": "Ag", "relative_intensity": null, "raman_active": true, "kinetic_energy": "O 59%, S 41%", "motion": "stretches S–O antisymmetrically"}, {"frequency_cm-1": 1312, "symmetry": "Bu (⊥ b)", "relative_intensity": 38, "raman_active": false, "kinetic_energy": "O 58%, S 42%", "motion": "stretches S–O antisymmetrically"}]}}, "ground_state": {"method": "r²SCAN+rVV10", "program": "dft", "energy_above_hull_meV_per_atom": 100, "magnetic_order": "none"}, "notes_on_the_results": {"notes": ["No line or strength counts as a value, since the structure is unstable.", "The Born charges, as means over directions and each element's atoms, are 5.47 for Te, 3.74 for S and −1.62 for O. A line's dipole needn't follow from the mean Born charges, since their principal values run from 2.56 to 8.11 for Te, from 1.67 to 6.12 for S and from −5.14 to −0.52 for O.", "An imaginary frequency means that in r²SCAN+rVV10 the crystal would distort along that vibration. Moving the atoms along the vibration at 134i cm⁻¹ would lower the space group to C2."]}, "run_times": {"this_property": ["r²SCAN+rVV10 finite-difference Γ-point phonons with their ground state (11 atoms, 105 k-points): 53 s on 16 vCPUs (AMD EPYC).", "r²SCAN DFPT permittivity and Born charges with their ground state (11 atoms, 105 k-points, further k-points of its own for the field's response): 12 s on 16 vCPUs (AMD EPYC).", "Together these used 17 vCPU-minutes."]}}